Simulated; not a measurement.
{"formula": "Ta3N5", "space_group": "Cmcm", "property": "a dopant's or impurity's charge states, levels and formation energy", "of": {"defect": "W on Ta's site", "site": ["Ta", "8f", 0, 0.1334, 0.56]}, "series": ["Guests on Ta's site in Ta3N5 (Cmcm)", "W on Ta's site in different crystals"], "results": {"r²SCAN": {"method": {"name": "r²SCAN supercell at one k-point, searched from several starting structures in PBEsol, corrected for its size, and set against HSE06's band edges, with the energies of the states that are stable or nearly so from a larger supercell of 160 atoms", "program": "VASP 6.6.1 for the supercells and the alignment of the band edges, and our DFT code for the host's permittivities, gap in HSE06 and competing phases, with our own scripts for the search, the relaxations and the size correction", "known_error": "As it's run here, against 33 measured levels of 4d and 5d metals on a site (21 in Si or Ge), this method was 0.18 eV off on average, or 14% of the gap (35% at worst), and mostly too high, where guessing mid-gap is 26% off. Any that it didn't find in the gap (5) count as at its edge. That passed our mark. The tests of the method as it's run here weren't blind: the calculation, and our rules for which values count, were refined after results on those cases had been seen, though nothing was fitted to them. Formation energies were checked only for 8 interstitial 3d metals in Si, and were 0.43 eV (16%) from measured ones on average, and mostly too low.", "formation_energies": "They are VASP's, all lowered by 0.16 eV, which is our DFT code's difference from it on single points at a charge of +1, each with its own elements. That is because VASP's PAW files here are lighter."}, "values": {"host_band_gap_in_HSE06_eV": 2.27, "stable_charges": [1, 0], "transition_levels": [{"charges": "+1/0", "above_valence_band_eV": 2.12, "below_conduction_band_eV": 0.15}], "formation_energy_with_fermi_level_at_valence_band_top_eV": {"+1": -1.04, "0": 1.07, "-1": 3.42, "-2": 5.82, "-3": 8.48}, "formation_energy_with_fermi_level_in_mid_gap_eV": 0.09, "growth_for_these_energies": {"chemical_potentials_from_elements_at_0_K_eV": {"W": -0.03, "Ta": -1.74}, "in_equilibrium_with": ["solid TaW₃N₆ (structure from our own calculations)", "solid Ta₃N₄ (structure from our own calculations)"]}, "unpaired_electrons": {"+1": 0, "0": 1}, "capture_of_a_carrier": {"charge_before": 0, "captures": "hole", "zero_phonon_line_eV": 2.12, "relaxation_energy_eV": 0.31, "mean_phonon_energy_meV": 77, "huang_rhys_factor": 4.1, "classical_barrier_to_nonradiative_capture_eV": 2.62, "emission_peak_if_radiative_eV": 1.81, "emission_width_at_300_K_eV": 0.38}}, "bader_charges": {"method": "Bader's partition of r²SCAN's density in our DFT code, on VASP's structures and spins, in units of e. They are usually much smaller than formal charges.", "by_the_cell's_charge": {"+1": {"guest": 2.68, "atom_that_it_replaces": 2.69, "nearest_neighbours": [{"element": "N", "count": 4, "mean_charge": -1.52, "in_the_perfect_crystal": -1.61}]}, "0": {"guest": 2.53, "atom_that_it_replaces": 2.69, "nearest_neighbours": [{"element": "N", "count": 5, "mean_charge": -1.57, "in_the_perfect_crystal": -1.62}]}}}, "second_code": {"method": "Our DFT code repeated the stable states in r²SCAN as single points on VASP's structures and spins, with its own PAW files and its own energies of the elements. It then searched each for a lower electronic state, with the spin free and the atoms held. The structures, the band edges, any change in a larger supercell and any hydrogen-like estimate are taken from the first calculation, so those aren't checked.", "levels_above_valence_band": {"(+1/0)": {"VASP_eV": 2.12, "dft_eV": 2.15, "difference_as_percent_of_the_gap": 1.4}}, "formation_energy_from_the_elements_in_mid_gap": {"VASP_eV": 1.96, "dft_eV": 1.8, "difference_as_percent": -8.1}, "search_by_charge": {"+1": "It found no state more than 0.05 eV lower.", "0": "It found no state more than 0.05 eV lower."}}, "g0w0": {"method": "Our DFT code ran G₀W₀ from r²SCAN, without spin–orbit coupling, on the host's own cell, with a k-mesh of 4×4×2, and on the defect's closed shells, with the supercell's 80 sites and one k-point. A closed shell's quasiparticle gives the level with the atoms held, and our own code corrects that for the cell's size, taking its charge as a point. VASP's energy of the relaxation that follows is added where an electron leaves, and subtracted where one arrives. A level that takes several electrons at once is the mean of its steps. These levels weren't converged in the cell's size or checked against measurements, and a d or f level can depend strongly on the functional from which G₀W₀ starts.", "host's_gap_eV": 2.08, "levels": {"(+1/0)": {"r²SCAN's_level_as_percent_of_HSE06's_gap": 93, "G₀W₀'s_level_above_its_valence_band_eV": 2.04, "as_percent_of_its_gap": 98, "steps": [{"from_charge": 1, "to_charge": 0, "G₀W₀'s_level_with_the_atoms_held_eV": 2.31, "r²SCAN's_relaxation_energy_eV": 0.22, "change_in_a_larger_supercell_eV": -0.05}]}}}}, "HSE06": {"method": {"name": "HSE06 supercell at one k-point, with the atoms relaxed from where r²SCAN left them after a search in PBEsol, and corrected for its size, with r²SCAN's changes of energy in a larger supercell of 160 atoms", "program": "Our DFT code, after the semilocal runs in VASP 6.6.1, with our own scripts for the search, the relaxations and the size correction", "known_error": "As it's run here, against 33 measured levels of 4d and 5d metals on a site (21 in Si or Ge), this method was 0.12 eV off on average, or 10% of the gap (32% at worst), and mostly too high, where guessing mid-gap is 26% off. Any that it didn't find in the gap (6) count as at its edge. That passed our mark. The tests of the method as it's run here weren't blind: the calculation, and our rules for which values count, were refined after results on those cases had been seen, though nothing was fitted to them."}, "values": {"host_band_gap_eV": 2.27, "stable_charges": [1, 0], "transition_levels": [{"charges": "+1/0", "above_valence_band_eV": 2.19, "below_conduction_band_eV": 0.08}]}}, "DD-RSH-CAM": {"method": {"name": "DD-RSH-CAM supercell at one k-point, with the atoms relaxed from where r²SCAN left them after a search in PBEsol, and also from where the other hybrid did, and corrected for its size, with r²SCAN's changes of energy in a larger supercell of 160 atoms", "program": "Our DFT code, after the semilocal runs in VASP 6.6.1, with our own scripts for the search, the relaxations and the size correction", "known_error": "As it's run here, against 31 measured levels of 4d and 5d metals on a site (21 in Si or Ge), this method was 0.17 eV off on average, or 13% of the gap (32% at worst), and mostly too high, where guessing mid-gap is 25% off. Any that it didn't find in the gap (6) count as at its edge. That passed our mark. It gave no value for 2 more. The tests of the method as it's run here weren't blind: the calculation, and our rules for which values count, were refined after results on those cases had been seen, though nothing was fitted to them."}, "values": {"host_band_gap_eV": 2.31, "stable_charges": [1, 0], "transition_levels": [{"charges": "+1/0", "above_valence_band_eV": 2.2, "below_conduction_band_eV": 0.11}]}}}, "agreement": "The functionals r²SCAN, HSE06 and DD-RSH-CAM agree that this defect can turn positive (a donor level), and that it is stable at a charge of +1 and 0. A level counts here however deep it is, and needn't dope the crystal. The one level that can be compared is (+1/0): r²SCAN, HSE06 and DD-RSH-CAM put it 93%, 96% and 95% of the way up their gaps, and differ by 3% of the gap. These results aren't independent: the hybrids start from r²SCAN's structures and spins, or from each other's, and try no other charge, and r²SCAN takes HSE06's band edges.", "formation_energy_from_the_elements_in_mid_gap": {"about": "The guest comes from its element at 0 K, and any atom that it replaces returns to its own, so no compound limits their chemical potentials. The Fermi level is in the middle of HSE06's gap, and each method has its own lowest charge there. The elements have r²SCAN's structures and magnetic orders in each method, but for weak moments and moves worth under 0.05 eV, and any change that r²SCAN found in a larger supercell is added in each. Unless it's noted otherwise, the r²SCAN and rev-vdW-DF2 values are VASP's, shifted by our DFT code's difference from it on single points in r²SCAN. The HSE06 value comes from the same code and supercells as its levels, with no dispersion forces. The rev-vdW-DF2 value comes from single points in VASP on r²SCAN's structures and spins, at each charge within 0.5 eV of the lowest in r²SCAN. HSE06's and rev-vdW-DF2's formation energies haven't been checked against measurements. HSE06's value rests on elemental Ta and W, and a hybrid is poorly suited to a metal with partly filled d bands.", "r²SCAN": {"program": "VASP, shifted towards our DFT code", "charge": 1, "energy_eV": 1.8}, "HSE06": {"program": "our DFT code", "charge": 1, "energy_eV": 1.93, "by_charge_with_fermi_level_at_valence_band_top_eV": {"+1": 0.8, "0": 2.99}}, "rev-vdW-DF2": {"program": "VASP, shifted towards our DFT code", "charge": 1, "energy_eV": 1.66}, "agreement": {"on_the_sign": "they agree", "spread_eV": 0.27, "spread_as_percent_of_the_mean_size": 15}}, "explaining_quantities": {"about": "These are for the first supercell, and the charges that came out stable, except those whose energy is only an estimate. Each functional relaxes from the last one's structure, and stops once it's predicted to gain under 8 meV more (16 in r²SCAN, after its first step), so distances may be a few hundredths of an Å off its own minimum, or still the last one's. One k-point can split bonds that should be equal, by as much as 6% for a soft centre in a narrow gap, and so a splitting of that size doesn't show a real distortion. A guest's move off its site may be false too. Orbitals are Kohn–Sham ones at the supercell's one k-point, which misses the band edges, and count from that functional's own valence-band top with no correction for the cell's charge, so they aren't transition levels. The nearest atoms needn't all be bonded.", "host_band_edges_on_r²SCAN's_structure_with_the_mean_potentials_aligned": {"r²SCAN": {"valence_band_top_eV": 0.0, "conduction_band_bottom_eV": 1.58}, "HSE06": {"valence_band_top_eV": -0.42, "conduction_band_bottom_eV": 1.85}}, "host_static_permittivity_in_r²SCAN_principal_values": [33.6, 38.1, 57.0], "r²SCAN": {"moments_and_shares": "within VASP's atomic spheres", "nearest_atoms_of_the_replaced_atom_Å": {"N": [1.95, 2.03, 2.04, 2.04, 2.23, 2.26]}, "by_charge": {"+1": {"no_atom_moved_in_this_functional": true, "nearest_atoms_Å": {"N": [1.83, 1.93, 1.98, 2.0, 2.28, 2.32]}, "guest_off_its_site_Å": 0.08, "largest_move_of_a_host_atom_Å": 0.08, "the_cell's_moment_μB": 0, "highest_filled_orbital": {"eV": -0.24, "percent_on_the_guest": 1}, "lowest_empty_orbital": {"eV": 1.87, "percent_on_the_guest": 31}}, "0": {"nearest_atoms_Å": {"N": [1.85, 1.99, 2.0, 2.02, 2.23, 2.32]}, "guest_off_its_site_Å": 0.06, "largest_move_of_a_host_atom_Å": 0.06, "the_cell's_moment_μB": 1, "moment_on_the_guest_μB": 0.49, "highest_filled_orbital": {"eV": 1.63, "percent_on_the_guest": 42}, "lowest_empty_orbital": {"eV": 2.04, "percent_on_the_guest": 15}}}}, "HSE06": {"moments_and_shares": "Hirshfeld's and Voronoi's, in our DFT code", "nearest_atoms_of_the_replaced_atom_Å": {"N": [1.95, 2.03, 2.04, 2.04, 2.23, 2.25]}, "by_charge": {"+1": {"nearest_atoms_Å": {"N": [1.82, 1.91, 1.98, 1.99, 2.28, 2.31]}, "guest_off_its_site_Å": 0.08, "largest_move_of_a_host_atom_Å": 0.1, "the_cell's_moment_μB": 0, "highest_filled_orbital": {"eV": -0.25, "percent_on_the_guest": 0}, "lowest_empty_orbital": {"eV": 2.64, "percent_on_the_guest": 18}}, "0": {"nearest_atoms_Å": {"N": [1.84, 2.0, 2.02, 2.03, 2.23, 2.32]}, "guest_off_its_site_Å": 0.06, "largest_move_of_a_host_atom_Å": 0.06, "the_cell's_moment_μB": 1, "moment_on_the_guest_μB": 0.56, "highest_filled_orbital": {"eV": 1.74, "percent_on_the_guest": 38}, "lowest_empty_orbital": {"eV": 2.79, "percent_on_the_guest": 7}}}}, "DD-RSH-CAM": {"moments_and_shares": "Hirshfeld's and Voronoi's, in our DFT code", "nearest_atoms_of_the_replaced_atom_Å": {"N": [1.95, 2.03, 2.04, 2.04, 2.23, 2.25]}, "by_charge": {"+1": {"nearest_atoms_Å": {"N": [1.82, 1.91, 1.98, 1.99, 2.28, 2.31]}, "guest_off_its_site_Å": 0.09, "largest_move_of_a_host_atom_Å": 0.1, "the_cell's_moment_μB": 0, "highest_filled_orbital": {"eV": -0.25, "percent_on_the_guest": 0}, "lowest_empty_orbital": {"eV": 2.69, "percent_on_the_guest": 18}}, "0": {"nearest_atoms_Å": {"N": [1.84, 2.0, 2.01, 2.03, 2.23, 2.32]}, "guest_off_its_site_Å": 0.06, "largest_move_of_a_host_atom_Å": 0.07, "the_cell's_moment_μB": 1, "moment_on_the_guest_μB": 0.55, "highest_filled_orbital": {"eV": 1.7, "percent_on_the_guest": 37}, "lowest_empty_orbital": {"eV": 2.83, "percent_on_the_guest": 7}}}}}, "structure": {"host": {"relaxed_in": "r²SCAN", "relaxed_by": "our DFT code", "cell": {"a": 3.872, "b": 10.262, "c": 10.298}, "sites": [["Ta", "4c", 0, 0.1966, 0.25], ["Ta", "8f", 0, 0.1334, 0.56], ["N", "4c", 0, 0.763, 0.25], ["N", "8f", 0, 0.047, 0.1187], ["N", "8f", 0, 0.3079, 0.0741]], "starting_structure": "a measured one from the Crystallography Open Database"}, "defect_in_r²SCAN": {"supercell_vectors_Å": [[0.0, -10.262, 0.0], [0.0, 0.0, 10.298], [-9.681, -5.131, 0.0]], "the_16_nearest_atoms_from_the_guest_by_charge_Å": {"+1": [["N", 0.0, -1.7, 0.68], ["N", 0.01, -0.78, -1.77], ["N", -1.87, 0.63, 0.16], ["N", 1.89, 0.64, 0.17], ["N", 0.01, 1.13, 1.98], ["N", 0.0, 1.87, -1.36], ["Ta", 0.0, -2.7, -1.24], ["Ta", -0.01, 0.77, -3.2], ["Ta", -1.9, 1.83, 1.99], ["Ta", 1.94, 1.83, 1.99], ["Ta", -1.92, 2.48, -1.21], ["Ta", 1.92, 2.48, -1.21], ["N", 0.01, -1.77, 3.34], ["Ta", -3.86, 0.07, 0.03], ["Ta", 3.86, 0.07, 0.03], ["Ta", 0.02, -3.32, 2.04]], "0": [["N", 0.02, -1.74, 0.63], ["N", 0.0, -0.81, -1.81], ["N", -1.9, 0.63, 0.13], ["N", 1.91, 0.64, 0.12], ["N", 0.01, 1.1, 1.94], ["N", 0.01, 1.85, -1.4], ["Ta", 0.02, -2.69, -1.28], ["Ta", -1.9, 1.8, 1.94], ["Ta", 1.94, 1.81, 1.94], ["Ta", 0.0, 0.72, -3.21], ["Ta", -1.91, 2.45, -1.25], ["Ta", 1.93, 2.45, -1.25], ["N", 0.01, -1.79, 3.3], ["Ta", -3.84, 0.06, -0.01], ["Ta", 3.85, 0.06, 0.0], ["Ta", 0.02, -3.35, 1.98]]}}}, "notes": {"on all the methods": ["Charges from +1 to −3 were calculated, in a supercell of 80 atoms whose images lie 10.3 Å apart. There, at one mean-value k-point, away from Γ, VASP relaxed 89 defect structures with PBEsol, and then, with r²SCAN, the best at each charge that the defect held. A relaxation stops, often at its first step in the second functional, once it is predicted to gain under 4 meV more in the first or 8 meV in the second (16 after its first step), and that gain is counted. One that runs out of steps may have up to 50 meV left. The size correction (after Kumagai and Oba) uses a static permittivity of 34 to 57 by axis. Of the structures in PBEsol, 32 began from random distortions on the reported site, at charges of +1, 0, −1 and −2, and two of these came to no usable end. Where PBEsol left other forms near the best there, the lowest few were relaxed in r²SCAN too. That stage found no clearly lower state that is counted. Each of two sites of Ta had its own search through the charges. The numbers here are for the site Ta2, on which the defect costs least in r²SCAN, to within 0.05 eV, at a charge of 0.", "The levels on the other site are only for information, and are from r²SCAN's energies in the first supercell, counted from HSE06's valence-band top. On Ta1 it costs 0.32 eV more in mid-gap, and has (+1/0) at 2.04 eV; (0/−1) at 2.24 eV.", "Only the nearest neighbours are listed, so longer bonds may be left out.", "An element's sites are numbered in the order in which the structure lists them.", "Every value leaves out spin–orbit coupling, which in r²SCAN hardly changes the host's gap. It is strong in the 5d shell of W, so any level or spin that involves that shell is less sure.", "The host was relaxed with its symmetry kept. On a coarser k-mesh that both codes took, VASP's gap with the supercell's PAW files differs from our DFT code's in HSE06 by −0.074 eV (−3.2%), and in DD-RSH-CAM by −0.147 eV (−6.4%). The conduction-band bottom is set by our DFT code's gap, so depths below it from VASP's cells would change by as much against VASP's own.", "DD-RSH-CAM's share of exact exchange comes from the electronic permittivity in r²SCAN, and wasn't made self-consistent. Fitted to the screening in the random-phase approximation on r²SCAN's bands, its inverse range is 1.43 Å⁻¹.", "The search can still miss a lower structure. In 91 settled defects of a random sample, twelve further random starting structures at each charge that they held lowered the least energy at some Fermi level by over 0.1 eV in 11, in r²SCAN's first supercell. The median of those falls was 0.4 eV (17% of the gap), and the largest 1.9 eV. Counting unstable charges too, 27 of 424 states fell by over 0.1 eV. This record's values include no such further random structures.", "To scale any error here, 0.1 eV is 4.4% of this crystal's gap in HSE06. The tests and other runs of ours that the methods' notes cite mostly used earlier builds of the programs."], "on r²SCAN": ["Aligned by the mean electrostatic potential, HSE06's valence-band top lies 0.42 eV below r²SCAN's, and its conduction-band bottom 0.26 eV above r²SCAN's, whose gap is 1.58 eV with the supercell's settings. Unless it is said below, a deep level stays put while those edges move, so its depth changes by that edge's shift.", "With r²SCAN, VASP also relaxed the states that are stable or nearly so in a larger supercell, of 160 atoms whose images lie 12.9 Å apart, and corrected them likewise. That changed their energies by +0.01 eV at +1, −0.05 eV at 0, −0.03 eV at 0 with the electron trapped, 0.00 eV at −1 and +0.08 eV at −2. The results include those changes, while the structures and the relaxation that follows a capture are the first cell's. Any other charge takes the change of the nearest one that was repeated without a trapped carrier. Counting from the valence-band top, the first cell alone gave (+1/0) at 2.17 eV.", "Where one more hole or electron leaves the structure and the other spins much as they were, the number of such carriers that are taken to move with their band edge grows by at most one, and beyond the stable charges it doesn't fall. ", "No negative state was found to be stable in the gap (though the crossing (0/−1) lies only 0.08 eV inside the conduction band).", "At a charge of +1, it has 6 N at 1.83 to 2.32 Å, where Ta had 6 N at 1.95 to 2.26 Å. At a charge of 0, with one unpaired electron and 49% of the atoms' spin on one W, it has 6 N at 1.85 to 2.32 Å, where Ta had 6 N at 1.95 to 2.26 Å.", "By these energies the crystal can't form from N₂ at 1000 K and 1 bar (−1.03 eV for N), so the growth that needs the least of that gas is taken, whether or not it is the best.", "At a charge of 0 the defect can capture a hole from the valence-band top, which frees 2.12 eV. The atoms then move, by 1.3 amu^½ Å in mass-weighted distance, and give 0.31 eV to phonons, so the emission peaks at 1.81 eV. Of that relaxation, 0.16 eV is the correction for the cell's size, mostly for the ions' polarisation beyond it. The motion and its forces are only those within the cell. By the forces that set off that motion, the phonons' mean energy is 77 meV, and so the Huang–Rhys factor is 4.1. That makes the band 0.36 eV wide at half its height in the cold, and 0.38 eV at 300 K. The two states' parabolas cross 2.6 eV up, which is the classical barrier to capture without light. Any error in HSE06's gap passes into these energies. Stiff modes rule the phonons' mean energy, so the Huang–Rhys factor is a lower bound. This isn't the light of a transition within W's own d or f shells, which wasn't calculated. In our tests of an earlier version of this method in GaN, emission peaks were 0.15 to 0.9 eV too low, or 4 to 26% of its gap.", "Where W has a partly filled d or f shell, its levels are less sure, since r²SCAN misplaces such a shell.", "With the Fermi level less than 1.04 eV above the valence-band top its energy is below zero, so it would form until it had pushed the Fermi level back.", "At a charge of −3, where it isn't stable, the last carriers may be the band's own, which only so small a cell holds near the defect.", "The chemical potentials rest on energies at 0 K in r²SCAN, by our DFT code, of the elements, the host and any competing phases, each relaxed within its symmetry and searched for lower magnetic states in small cells. Those phases were picked from lists of known and predicted crystals by earlier calculations and learned potentials' estimates, so one may have been missed. Unmeasured cells that seem to be only the host with a little of the guest weren't counted.", "The potentials depend on a compound of which our lists have no measured structure. If it isn't really so stable, the defect would usually cost less."], "on HSE06": ["Our DFT code then relaxed the perfect cell and seven of the defect's structures in HSE06, on the same lattice. The perfect cell's atoms moved by up to 0.01 Å, which gained 0.03 eV, and the defect's structures were given the same moves beforehand. The valence-band top and the gap of 2.27 eV are HSE06's by our DFT code for the crystal's own cell, whose atoms were relaxed likewise, but on a k-mesh and with its symmetry kept. That hardly changed the gap.", "At each structure's end our DFT code searched for a lower electronic state, with the net spin free. The atoms were held in that search, so it can miss a state that is lower only once they have moved. For the states that count it found none more than 0.03 eV lower.", "With r²SCAN, VASP also relaxed the states that are stable or nearly so in a larger supercell, of 160 atoms whose images lie 12.9 Å apart, and corrected them likewise. That changed their energies by +0.01 eV at +1, −0.05 eV at 0, 0.00 eV at −1 and +0.08 eV at −2. HSE06 wasn't run in that cell, and its energies at those charges are given the same changes. Any other charge takes the change of the nearest one that was repeated without a trapped carrier. Where its own electron is spread and not trapped, that state takes the change of the one without it.", "As the Fermi level rises through the gap, the defect's charge goes from +1 to 0. (+1/0) lies 2.19 eV above the valence-band top and 0.08 eV below the conduction-band bottom. No negative state was found to be stable in the gap (though the crossing (0/−1) lies only 0.17 eV inside the conduction band).", "Counting from the valence-band top, the study from r²SCAN's energies, in the same gap, has (+1/0) at 2.12 eV.", "At a charge of +1, it has 6 N at 1.82 to 2.31 Å, where Ta had 6 N at 1.95 to 2.25 Å. At a charge of 0, with one unpaired electron and 54% of the atoms' spin on one W, it has 6 N at 1.84 to 2.32 Å, where Ta had 6 N at 1.95 to 2.25 Å.", "The defect's own relaxation in HSE06 gained 0.01 eV at +1, 0.02 eV at 0, 0.03 eV at −1, 0.03 eV at −2 and 0.28 eV at −3.", "Where W has a partly filled d or f shell, its levels are less sure, since its starting structures and spins come from semilocal functionals, and a hybrid too can misplace such a shell."], "on DD-RSH-CAM": ["Our DFT code then relaxed the perfect cell and eight of the defect's structures in DD-RSH-CAM, on the same lattice. The perfect cell's atoms moved by up to 0.01 Å, which gained 0.04 eV, and the defect's structures were given the same moves beforehand. The valence-band top and the gap of 2.31 eV are DD-RSH-CAM's by our DFT code for the crystal's own cell, whose atoms were relaxed likewise, but on a k-mesh and with its symmetry kept. That widened the gap by 0.01 eV. DD-RSH-CAM's share of exact exchange falls from 100% at short range to 11% at long range, which is the inverse of the crystal's electronic permittivity, and is half way between at 0.3 Å. Where a band edge is made of d levels whose shell isn't full, DD-RSH-CAM's gap can be far too wide: by 1 to 3 eV in the monoxides from MnO to NiO (Liu et al., 2020, J. Phys.: Condens. Matter 32, 015502). In our tests it is 0.7 eV too wide in TiO₂, whose shell is empty, and in LiCoO₂, whose cobalt has no moment, it is 6.5 eV where HSE06 gives 4.2.", "At each structure's end our DFT code searched for a lower electronic state, with the net spin free. The atoms were held in that search, so it can miss a state that is lower only once they have moved. For the states that count it found none more than 0.03 eV lower.", "At a charge of −3 the defect was also relaxed from the structure and spin that it has in HSE06, which gave the state that counts, whose gain on relaxing is from there.", "With r²SCAN, VASP also relaxed the states that are stable or nearly so in a larger supercell, of 160 atoms whose images lie 12.9 Å apart, and corrected them likewise. That changed their energies by +0.01 eV at +1, −0.05 eV at 0, 0.00 eV at −1 and +0.08 eV at −2. DD-RSH-CAM wasn't run in that cell, and its energies at those charges are given the same changes. Any other charge takes the change of the nearest one that was repeated without a trapped carrier. Where its own electron is spread and not trapped, that state takes the change of the one without it.", "As the Fermi level rises through the gap, the defect's charge goes from +1 to 0. (+1/0) lies 2.20 eV above the valence-band top and 0.11 eV below the conduction-band bottom. No negative state was found to be stable in the gap (though the crossing (0/−1) lies only 0.12 eV inside the conduction band).", "Counting from the valence-band top, the study from r²SCAN's energies, in HSE06's gap of 2.3 eV, has (+1/0) at 2.12 eV. That puts (+1/0) 0.15 eV below HSE06's conduction-band bottom.", "At a charge of +1, it has 6 N at 1.82 to 2.31 Å, where Ta had 6 N at 1.94 to 2.25 Å. At a charge of 0, with one unpaired electron and 52% of the atoms' spin on one W, it has 6 N at 1.84 to 2.32 Å, where Ta had 6 N at 1.94 to 2.25 Å.", "The defect's own relaxation in DD-RSH-CAM gained 0.01 eV at +1, 0.01 eV at 0, 0.03 eV at −1, 0.02 eV at −2 and 0.01 eV at −3.", "Where W has a partly filled d or f shell, its levels are less sure, since its starting structures and spins come from semilocal functionals, and a hybrid too can misplace such a shell."]}, "run_times": ["HSE06 single point, with a search for lower states, in our DFT code (80 atoms): 618 s on 8 vCPUs (AMD EPYC).", "HSE06 relaxation, with a search for lower states, in our DFT code, 8 runs (80 atoms): 414 to 3,372 s each on 8 vCPUs (AMD EPYC, Intel Xeon).", "HSE06 band edges of the host in our DFT code (16 atoms): 33 s on 16 vCPUs (AMD EPYC).", "HSE06 relaxation of the host's own cell in our DFT code (16 atoms): 104 s on 8 vCPUs (AMD EPYC).", "HSE06 band edges of the host in our DFT code (16 atoms): 78 s on 8 vCPUs (AMD EPYC).", "DD-RSH-CAM single point, with a search for lower states, in our DFT code (80 atoms): 937 s on 8 vCPUs (AMD EPYC).", "DD-RSH-CAM relaxation, with a search for lower states, in our DFT code, 9 runs (80 atoms): 778 to 3,271 s each on 8 vCPUs (AMD EPYC, Intel Xeon).", "DD-RSH-CAM band edges of the host in our DFT code (16 atoms): 43 s on 16 vCPUs (AMD EPYC).", "DD-RSH-CAM relaxation of the host's own cell in our DFT code (16 atoms): 138 s on 8 vCPUs (AMD EPYC).", "DD-RSH-CAM band edges of the host in our DFT code (16 atoms): 245 s on 8 vCPUs (Intel Xeon).", "HSE06 single point of a reference in our DFT code, 2 runs (1 atoms): 24 to 34 s each on 8 vCPUs (AMD EPYC).", "r²SCAN single point, with a search for lower states, in our DFT code, 3 runs (80 atoms): 58 to 223 s each on 8 vCPUs (AMD EPYC, Intel Xeon).", "r²SCAN single point of a reference in our DFT code, 2 runs (1 atoms): 5 to 6 s each on 8 vCPUs (AMD EPYC).", "G₀W₀ of the host in our DFT code (16 atoms): 69 s on 16 vCPUs (Intel Xeon).", "G₀W₀ of a doped supercell in our DFT code (80 atoms): 138 s on 16 vCPUs (Intel Xeon)."]}